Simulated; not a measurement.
{"material": "KTaO₃/SrSn₀.₂₅Ti₀.₇₅O₃ on SrTiO₃(001)", "family": "junctions of perovskite oxides", "design": {"substrate": "SrTiO3", "face": "001", "first": "KTaO3", "second": "SrSn0.25Ti0.75O3"}, "junction": "KTaO₃/SrSn₀.₂₅Ti₀.₇₅O₃ on SrTiO₃(001)", "structure": "perovskite", "substrate": "SrTiO₃", "face": "(001)", "method": {"program": "dft", "version": "0.2.0 for most permittivities and relaxations of superlattices", "settings": "PAW at 520 eV. Each layer is relaxed in r²SCAN as a strained bulk crystal. Its band edges are those of a dielectric-dependent hybrid, which is PBE0 with its share of exact exchange set once to the inverse of the layer's electronic permittivity in r²SCAN. r²SCAN adds the shifts from a finer k-mesh and from spin–orbit coupling. The potentials at the atoms of an r²SCAN superlattice line up the two layers, whose middles are held while the interfaces relax, and the barriers are the mean of its two interfaces'."}, "check_against_measurements": {"summary": "The barrier for holes was compared with five measured junctions (Schafranek et al., 2011; Treske et al., 2015; Baniecki et al., 2017; Kim et al., 2019; Hoffmann et al., 2026), which are too few for a verdict. Two of the five are photoemission values that their authors think 0.3 and 0.4 eV too small, and two more junctions were left out since laboratories disagree. Its mean error was 0.58 eV in a value, more than the measured values' mean size of 0.34 eV, and 0.43 eV in a change between two junctions, which beats predicting no change (0.73 eV) only through one of the five. Two barriers calculated as 1.1 eV were measured as 0.16 and 0.30 eV, and one calculated as −0.54 eV as 0.15 eV. HSE06, which hadn't been chosen beforehand, did better on the same five, with 0.37 eV in a value and 0.16 eV in a change. The barrier for electrons did worse than predicting no change, with a mean error of 1.2 eV on six junctions, whose values were derived from valence offsets and gaps, or from tunnelling fits that their authors call underestimates (Kim et al., 2017 and 2019; Cho et al., 2021). Alloys and the gaps are unchecked.", "properties": {"barrier for holes": {"bar": "missed, with too few cases, an error in a change of 0.43 eV, against a bar of 0.35 and 0.73 for predicting no change, and an error in a value of 0.58 eV, against a bar of 0.17", "least_change_taken_as_resolved": "0.75 eV"}}, "failed": {"barrier for electrons": "an error in a change of 0.83 eV, against a bar of 0.13 and 0.27 for predicting no change"}}, "warnings": "An alloy is one small ordered cell, the interfaces are undoped, and the atoms don't vibrate. Whether a layer could be grown, or would relax its strain, separate or take another structure, is untested. Each bulk layer keeps a centre of inversion, so a ferroelectric is calculated unpolarised. The superlattice's free planes can polarise. In five junctions with a titanate, barring their moves in the plane changed the r²SCAN line-up by up to 0.05 eV. Relaxed in the DFT code's r²SCAN, eleven alloys' lattice constants lay from 0.1% below to 0.8% above the interpolated ones, so an alloy's strains can be out by that much. Two B cations in equal amounts are in rock-salt order, whose gap may be far from a random alloy's. The layers share an AO plane at one interface and a BO₂ plane at the other, and the barriers are the mean of the two. Those planes leave no charge even where the cations' valences differ, so any electron gas is left out.", "definitions": "The barrier for electrons is the second layer's conduction edge less the first's, and that for holes is the first's valence edge less the second's. Of the four methods, the last is the result, and the only one that the check against measurements speaks of. The substrate only sets the lattice in the plane. Strain is positive under tension, against a lattice that in an alloy is interpolated linearly between calculated ones.", "barriers_from_the_first_layer_into_the_second_eV": {"r²SCAN": {"electrons": -0.023, "holes": -0.204}, "HSE06": {"electrons": 0.101, "holes": -0.182}, "dielectric-dependent hybrid": {"electrons": 0.048, "holes": -0.228}, "that hybrid with spin–orbit coupling": {"electrons": 0.192, "holes": -0.233}}, "calculated_alignment": "staggered (type II)", "layers": [{"material": "KTaO₃", "is_an_ordered_model_of_an_alloy": false, "strains_along_the_cell_vectors_in_the_plane_percent": [-2.11, -2.11], "principal_strains_in_the_plane_percent": [-2.11, -2.11], "strain_along_the_growth_percent": 0.8, "mean_bonds_A": {"Ta–O": 1.972}, "mean_B_O_B_angles_degrees": {"in the plane": 179.8, "across the plane": 180.0}, "electronic_permittivity_r2scan": 4.86, "share_of_exact_exchange": 0.206, "orbitals_of_the_edges_r2scan": {"valence": {"O 2p": 0.999}, "conduction": {"Ta 5d": 1.0}}, "gap_eV": {"r²SCAN": 2.68, "HSE06": 3.64, "dielectric-dependent hybrid": 3.999, "that hybrid with spin–orbit coupling": 3.854}, "structure_before_relaxing_A": {"symbols": ["O", "O", "O", "O", "O", "O", "O", "O", "O", "O", "O", "O", "Ta", "Ta", "Ta", "Ta", "K", "K", "K", "K"], "cell": [[5.524, 0.0, 0.0], [0.0, 5.524, 0.0], [0.0, 0.0, 8.082705]], "positions": [[1.2429, 1.5191, -0.202078], [4.0049, 1.2429, 0.202078], [1.5191, 4.2811, -0.202078], [4.2811, 4.0049, 0.202078], [0.276186, 0.0, 2.020676], [2.485814, 2.762, 2.020676], [1.2429, 1.5191, 4.24343], [4.0049, 1.2429, 3.839274], [1.5191, 4.2811, 4.24343], [4.2811, 4.0049, 3.839274], [-0.276186, 0.0, 6.062029], [3.038186, 2.762, 6.062029], [0.0, 0.0, 0.0], [2.762, 2.762, 0.0], [0.0, 0.0, 4.041352], [2.762, 2.762, 4.041352], [2.762, 0.0, 2.020676], [0.0, 2.762, 2.020676], [2.762, 0.0, 6.062029], [0.0, 2.762, 6.062029]]}, "structure_after_relaxing_A": {"symbols": ["O", "O", "O", "O", "O", "O", "O", "O", "O", "O", "O", "O", "Ta", "Ta", "Ta", "Ta", "K", "K", "K", "K"], "cell": [[5.524, 0.0, 0.0], [0.0, 5.524, 0.0], [0.0, 0.0, 8.043456]], "positions": [[1.378832, 1.383162, 8.042561], [4.140832, 1.378838, 0.000896], [1.383168, 4.145162, 8.042561], [4.145168, 4.140838, 0.000896], [0.00083, 0.000186, 2.010864], [2.76117, 2.762186, 2.010864], [1.378832, 1.383162, 4.022624], [4.140832, 1.378838, 4.020832], [1.383168, 4.145162, 4.022624], [4.145168, 4.140838, 4.020832], [5.52317, -0.000186, 6.032592], [2.76283, 2.761814, 6.032592], [0.0, 0.0, -0.0], [2.762, 2.762, -0.0], [0.0, 0.0, 4.021728], [2.762, 2.762, 4.021728], [2.761977, -3e-06, 2.010864], [2.3e-05, 2.761997, 2.010864], [2.762023, 3e-06, 6.032592], [-2.3e-05, 2.762003, 6.032592]]}}, {"material": "SrSn₀.₂₅Ti₀.₇₅O₃", "is_an_ordered_model_of_an_alloy": true, "strains_along_the_cell_vectors_in_the_plane_percent": [-0.88, -0.88], "principal_strains_in_the_plane_percent": [-0.88, -0.88], "strain_along_the_growth_percent": 1.07, "mean_bonds_A": {"Sn–O": 2.036, "Ti–O": 1.958}, "mean_B_O_B_angles_degrees": {"in the plane": 166.2, "across the plane": 179.9}, "electronic_permittivity_r2scan": 5.04, "share_of_exact_exchange": 0.198, "orbitals_of_the_edges_r2scan": {"valence": {"O 2p": 0.993, "Ti 3d": 0.007}, "conduction": {"Ti 3d": 1.0}}, "gap_eV": {"r²SCAN": 2.453, "HSE06": 3.559, "dielectric-dependent hybrid": 3.819, "that hybrid with spin–orbit coupling": 3.813}, "structure_before_relaxing_A": {"symbols": ["O", "O", "O", "O", "O", "O", "O", "O", "O", "O", "O", "O", "Sn", "Ti", "Ti", "Ti", "Sr", "Sr", "Sr", "Sr"], "cell": [[5.524, 0.0, 0.0], [0.0, 5.524, 0.0], [0.0, 0.0, 7.923876]], "positions": [[1.2429, 1.5191, -0.198082], [4.0049, 1.2429, 0.198082], [1.5191, 4.2811, -0.198082], [4.2811, 4.0049, 0.198082], [0.276221, 0.0, 1.980969], [2.485779, 2.762, 1.980969], [1.2429, 1.5191, 4.16002], [4.0049, 1.2429, 3.763856], [1.5191, 4.2811, 4.16002], [4.2811, 4.0049, 3.763856], [-0.276221, 0.0, 5.942907], [3.038221, 2.762, 5.942907], [0.0, 0.0, 0.0], [2.762, 2.762, 0.0], [0.0, 0.0, 3.961938], [2.762, 2.762, 3.961938], [2.762, 0.0, 1.980969], [0.0, 2.762, 1.980969], [2.762, 0.0, 5.942907], [0.0, 2.762, 5.942907]]}, "structure_after_relaxing_A": {"symbols": ["O", "O", "O", "O", "O", "O", "O", "O", "O", "O", "O", "O", "Sn", "Ti", "Ti", "Ti", "Sr", "Sr", "Sr", "Sr"], "cell": [[5.524, 0.0, 0.0], [0.0, 5.524, 0.0], [9e-05, -0.00054, 7.965948]], "positions": [[1.168858, 1.661382, 7.964212], [3.862079, 1.168765, 0.001537], [1.662011, 4.354695, 7.964411], [4.355232, 3.862078, 0.001736], [0.002402, 3.3e-05, 2.044869], [2.759821, 2.761837, 2.006985], [1.471473, 1.291595, 3.98459], [4.23218, 1.471159, 3.981494], [1.29191, 4.052301, 3.984454], [4.052617, 4.231865, 3.981358], [5.521688, -0.000573, 5.921079], [2.764269, 2.761623, 5.958963], [0.0, 0.0, 0.0], [2.762, 2.762, 0.0], [4.5e-05, -0.00027, 3.982974], [2.762045, 2.76173, 3.982974], [2.761827, -0.00038, 2.049445], [0.000312, 2.761648, 2.049459], [2.762263, -0.000159, 5.916503], [-0.000222, 2.761812, 5.916489]]}}], "superlattice": {"thicknesses_A": {"KTaO₃": 22.1, "SrSn₀.₂₅Ti₀.₇₅O₃": 25.9}, "atoms_held": [1, 3, 6, 8, 11, 14, 17, 20, 23, 26, 29, 31, 34, 36, 39, 42, 45, 48, 51, 53, 56, 59, 63, 66, 70, 73, 76, 79, 82, 85, 89, 92, 95, 98, 102, 105, 108, 111, 115, 118], "structure_before_relaxing_A": {"symbols": ["O", "O", "O", "O", "O", "O", "O", "O", "O", "O", "O", "O", "O", "O", "O", "O", "O", "O", "O", "O", "O", "O", "O", "O", "O", "O", "O", "O", "O", "O", "O", "O", "O", "Ta", "Ta", "Ta", "Ta", "Ta", "Ta", "Ta", "Ta", "Ta", "Ta", "Ta", "K", "K", "K", "K", "K", "K", "K", "K", "K", "K", "K", "O", "O", "O", "O", "O", "O", "O", "O", "O", "O", "O", "O", "O", "O", "O", "O", "O", "O", "O", "O", "O", "O", "O", "O", "O", "O", "O", "O", "O", "O", "O", "O", "O", "O", "O", "O", "O", "O", "O", "Sn", "Sn", "Sn", "Ti", "Ti", "Ti", "Ti", "Ti", "Ti", "Ti", "Ti", "Ti", "Ti", "Sr", "Sr", "Sr", "Sr", "Sr", "Sr", "Sr", "Sr", "Sr", "Sr", "Sr", "Sr", "Sr"], "cell": [[5.524, 0.0, 0.0], [0.0, 5.524, 0.0], [0.000292, -0.001755, 48.008835]], "positions": [[1.379124, 1.381407, 48.00794], [1.378832, 1.383162, 8.042561], [1.378832, 1.383162, 16.086017], [4.140832, 1.378838, 8.044352], [4.140832, 1.378838, 16.087808], [1.38346, 4.143407, 48.00794], [1.383168, 4.145162, 8.042561], [1.383168, 4.145162, 16.086017], [4.145168, 4.140838, 8.044352], [4.145168, 4.140838, 16.087808], [0.00083, 0.000186, 2.010864], [0.00083, 0.000186, 10.05432], [0.00083, 0.000186, 18.097776], [2.76117, 2.762186, 2.010864], [2.76117, 2.762186, 10.05432], [2.76117, 2.762186, 18.097776], [1.378832, 1.383162, 4.022624], [1.378832, 1.383162, 12.06608], [1.378832, 1.383162, 20.109536], [4.140832, 1.378838, 4.020832], [4.140832, 1.378838, 12.064288], [4.140832, 1.378838, 20.107744], [1.383168, 4.145162, 4.022624], [1.383168, 4.145162, 12.06608], [1.383168, 4.145162, 20.109536], [4.145168, 4.140838, 4.020832], [4.145168, 4.140838, 12.064288], [4.145168, 4.140838, 20.107744], [5.52317, -0.000186, 6.032592], [5.52317, -0.000186, 14.076048], [2.76283, 2.761814, 6.032592], [2.76283, 2.761814, 14.076048], [2.76283, 2.761814, 22.119504], [0.0, 0.0, -0.0], [5.524, 0.0, 8.043456], [5.524, 0.0, 16.086912], [2.762, 2.762, 8.043456], [2.762, 2.762, 16.086912], [5.524, 0.0, 4.021728], [5.524, 0.0, 12.065184], [5.524, 0.0, 20.10864], [2.762, 2.762, 4.021728], [2.762, 2.762, 12.065184], [2.762, 2.762, 20.10864], [2.761977, -3e-06, 2.010864], [2.761977, -3e-06, 10.05432], [2.761977, -3e-06, 18.097776], [2.3e-05, 2.761997, 2.010864], [5.524023, 2.761997, 10.05432], [5.524023, 2.761997, 18.097776], [2.762023, 3e-06, 6.032592], [2.762023, 3e-06, 14.076048], [5.523977, 2.762003, 6.032592], [5.523977, 2.762003, 14.076048], [5.523977, 2.762003, 22.119504], [1.16879, 1.661787, 24.109255], [1.16888, 1.661247, 32.075203], [1.168971, 1.660707, 40.041151], [3.862101, 1.16863, 24.112528], [3.862192, 1.16809, 32.078476], [3.862282, 1.16755, 40.044424], [3.862079, 1.168765, 0.001537], [1.661943, 4.3551, 24.109454], [1.662033, 4.35456, 32.075402], [1.662123, 4.35402, 40.04135], [4.355254, 3.861943, 24.112727], [4.355344, 3.861403, 32.078675], [4.355434, 3.860863, 40.044623], [4.355232, 3.862078, 0.001736], [0.002425, -0.000102, 26.15586], [0.002515, -0.000642, 34.121808], [0.002605, -0.001182, 42.087756], [2.759844, 2.761702, 26.117976], [2.759934, 2.761162, 34.083924], [2.760024, 2.760622, 42.049872], [1.471495, 1.29146, 28.095581], [1.471586, 1.29092, 36.061529], [1.471676, 1.29038, 44.027477], [4.232202, 1.471024, 28.092485], [4.232292, 1.470484, 36.058433], [4.232382, 1.469944, 44.024381], [1.291932, 4.052166, 28.095445], [1.292022, 4.051626, 36.061393], [1.292113, 4.051086, 44.027341], [4.052639, 4.23173, 28.092349], [4.05273, 4.23119, 36.058297], [4.05282, 4.23065, 44.024245], [5.521621, -0.000168, 22.066122], [5.521711, -0.000708, 30.03207], [5.521801, -0.001248, 37.998018], [5.521891, 5.522212, 45.963966], [2.764291, 2.761488, 30.069954], [2.764382, 2.760948, 38.035902], [2.764472, 2.760408, 46.00185], [5.524023, -0.000135, 24.110991], [5.524112, -0.000675, 32.076939], [5.524202, -0.001215, 40.042887], [2.762022, 2.761865, 24.110991], [2.762112, 2.761325, 32.076939], [2.762202, 2.760785, 40.042887], [2.762, 2.762, 0.0], [5.524068, -0.000405, 28.093965], [5.524158, -0.000945, 36.059913], [5.524248, -0.001485, 44.025861], [2.762068, 2.761595, 28.093965], [2.762157, 2.761055, 36.059913], [2.762247, 2.760515, 44.025861], [2.761849, -0.000515, 26.160436], [2.761939, -0.001055, 34.126384], [2.762029, 5.522405, 42.092332], [0.000335, 2.761513, 26.16045], [0.000425, 2.760973, 34.126398], [0.000515, 2.760433, 42.092346], [2.762195, 0.000246, 22.061546], [2.762285, -0.000294, 30.027494], [2.762375, -0.000834, 37.993442], [2.762465, -0.001374, 45.95939], [5.5238, 2.761677, 30.02748], [5.52389, 2.761137, 37.993428], [5.52398, 2.760597, 45.959376]]}, "structure_after_relaxing_A": {"symbols": ["O", "O", "O", "O", "O", "O", "O", "O", "O", "O", "O", "O", "O", "O", "O", "O", "O", "O", "O", "O", "O", "O", "O", "O", "O", "O", "O", "O", "O", "O", "O", "O", "O", "Ta", "Ta", "Ta", "Ta", "Ta", "Ta", "Ta", "Ta", "Ta", "Ta", "Ta", "K", "K", "K", "K", "K", "K", "K", "K", "K", "K", "K", "O", "O", "O", "O", "O", "O", "O", "O", "O", "O", "O", "O", "O", "O", "O", "O", "O", "O", "O", "O", "O", "O", "O", "O", "O", "O", "O", "O", "O", "O", "O", "O", "O", "O", "O", "O", "O", "O", "O", "Sn", "Sn", "Sn", "Ti", "Ti", "Ti", "Ti", "Ti", "Ti", "Ti", "Ti", "Ti", "Ti", "Sr", "Sr", "Sr", "Sr", "Sr", "Sr", "Sr", "Sr", "Sr", "Sr", "Sr", "Sr", "Sr"], "cell": [[5.524, 0.0, 0.0], [0.0, 5.524, 0.0], [0.000292, -0.001755, 48.008835]], "positions": [[1.375711, 1.392003, 47.906743], [1.378832, 1.383162, 8.042561], [1.373644, 1.384633, 16.083119], [4.140832, 1.378838, 8.044352], [4.14014, 1.374047, 16.08151], [1.397132, 4.138186, 47.911638], [1.383168, 4.145162, 8.042561], [1.384288, 4.15, 16.080765], [4.145168, 4.140838, 8.044352], [4.150723, 4.139344, 16.083762], [2.1e-05, 0.000446, 1.99098], [0.00083, 0.000186, 10.05432], [0.000597, -2.9e-05, 18.0934], [2.761958, 2.760696, 1.992178], [2.76117, 2.762186, 10.05432], [2.762024, 2.762082, 18.085686], [1.379752, 1.377219, 4.005182], [1.378832, 1.383162, 12.06608], [1.512778, 1.247726, 20.139052], [4.147666, 1.38027, 4.005255], [4.140832, 1.378838, 12.064288], [4.240953, 1.477808, 20.099796], [1.376745, 4.144984, 4.004423], [1.383168, 4.145162, 12.06608], [1.284284, 4.046931, 20.100424], [4.144441, 4.148204, 4.004554], [4.145168, 4.140838, 12.064288], [4.012101, 4.277177, 20.138515], [5.523654, -3.1e-05, 6.025988], [5.52317, -0.000186, 14.076048], [2.762517, 2.762459, 6.028077], [2.76283, 2.761814, 14.076048], [2.762932, 2.762039, 22.077394], [0.002091, 0.008479, 0.042505], [5.524, 0.0, 8.043456], [5.524137, -6e-06, 16.062558], [2.762, 2.762, 8.043456], [2.762223, 2.762002, 16.103533], [5.524627, 0.001134, 4.04773], [5.524, 0.0, 12.065184], [5.524504, 0.00031, 20.072006], [2.762727, 2.763115, 3.970639], [2.762, 2.762, 12.065184], [2.762668, 2.762285, 20.149893], [2.762649, 0.003811, 1.967878], [2.761977, -3e-06, 10.05432], [2.762365, 0.000185, 18.069929], [0.001214, 2.764735, 1.967862], [5.524023, 2.761997, 10.05432], [5.524461, 2.762212, 18.077524], [2.762128, 0.000388, 6.02459], [2.762023, 3e-06, 14.076048], [5.524253, 2.7625, 6.024595], [5.523977, 2.762003, 14.076048], [5.524963, 2.762291, 22.189508], [1.281052, 1.555753, 24.200358], [1.16888, 1.661247, 32.075203], [1.166227, 1.663606, 40.04806], [3.926313, 1.230556, 24.150077], [3.862192, 1.16809, 32.078476], [3.859546, 1.165705, 40.050659], [4.118873, 1.367315, -0.100919], [1.598383, 4.2938, 24.148491], [1.662033, 4.35456, 32.075402], [1.663722, 4.35583, 40.048888], [4.243629, 3.968538, 24.20103], [4.355344, 3.861403, 32.078675], [4.356355, 3.859405, 40.051461], [4.148599, 4.116233, -0.096101], [0.001552, -0.000326, 26.182314], [0.002515, -0.000642, 34.121808], [0.002064, -9.1e-05, 42.099936], [2.761356, 2.762334, 26.145834], [2.759934, 2.761162, 34.083924], [2.761149, 2.758841, 42.062723], [1.472508, 1.294916, 28.114054], [1.471586, 1.29092, 36.061529], [1.454567, 1.301369, 44.050398], [4.229746, 1.47339, 28.106803], [4.232292, 1.470484, 36.058433], [4.21953, 1.451512, 44.048967], [1.294889, 4.050107, 28.108731], [1.292022, 4.051626, 36.061393], [1.304896, 4.066032, 44.045677], [4.052033, 4.228577, 28.112332], [4.05273, 4.23119, 36.058297], [4.069143, 4.216009, 44.044201], [5.523923, 0.000207, 22.055643], [5.522293, -0.000656, 30.039561], [5.521801, -0.001248, 37.998018], [5.522066, 5.513315, 46.003723], [2.763973, 2.761406, 30.080106], [2.764382, 2.760948, 38.035902], [2.762301, 2.76095, 46.004294], [5.524294, 0.000194, 24.120145], [5.524112, -0.000675, 32.076939], [5.523955, -0.001118, 40.050046], [2.762137, 2.762279, 24.217078], [2.762112, 2.761325, 32.076939], [2.762019, 2.760667, 40.050346], [2.76559, 2.774494, 0.00693], [5.524019, 3.4e-05, 28.097508], [5.524158, -0.000945, 36.059913], [5.526524, 0.002313, 44.043792], [2.762072, 2.762084, 28.133612], [2.762157, 2.761055, 36.059913], [2.763999, 2.765285, 44.045493], [2.762052, -8e-06, 26.166533], [2.761939, -0.001055, 34.126384], [2.761942, 5.522071, 42.108302], [0.000167, 2.761977, 26.165648], [0.000425, 2.760973, 34.126398], [-9.4e-05, 2.760575, 42.108279], [2.762536, 9.3e-05, 22.217247], [2.762109, -0.000121, 30.034126], [2.762375, -0.000834, 37.993442], [2.764011, 0.004619, 45.990767], [5.523938, 2.761896, 30.033253], [5.52389, 2.761137, 37.993428], [5.526357, 2.765211, 45.990786]]}}, "run_times": ["r²SCAN relaxation of a strained layer in the DFT code, 4 runs (20 atoms): 23 to 79 s each on 16 vCPUs (AMD EPYC, Intel Xeon).", "r²SCAN bands and permittivity of a strained layer in the DFT code, 2 runs (20 atoms): 101 to 182 s each on 16 vCPUs (Intel Xeon).", "r²SCAN, HSE06, dielectric-dependent hybrid and spin–orbit levels of a strained layer in the DFT code, 2 runs (20 atoms): 139 to 190 s each on 16 vCPUs (AMD EPYC, Intel Xeon).", "r²SCAN relaxation of the superlattice (120 atoms): 310 s on 16 vCPUs (Intel Xeon)."]}